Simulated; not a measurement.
{"formula": "C13H18ClNO", "space_group": "P-1", "property": "orbital make-up of the electronic states", "method": {"name": "r²SCAN+rVV10, with Löwdin's projections of the states", "program": "our DFT code", "known_error": "In our tests on 61 crystals, our DFT code and VASP agreed within 0.05 eV on a centre and 1 point on a share nine times in ten, but another choice of orbitals often changes a share by 10 to 60% of itself, and typically moves a centre by 0.1 eV, or by 0.3 for an early metal's d and 0.7 for a metal's p."}, "notes": ["Our DFT code projects the states on free atoms' orbitals, made orthogonal by Löwdin's method, and our own script averages over energy, so counts and shares are approximate.", "A shell's centre is the mean energy of the middle 80% of its filled states, over all its element's atoms, and its marks are the means around their 10% and 90% points. Its count includes its share of the bonds, so a formally empty shell has one too.", "Energies are from the valence-band top, and states are counted down to −12 eV. A shell may have gaps between its marks, so its centre is a mean and needn't be a level. Weight in a distant band can pull a mark far out, and the centre too.", "The shares of the highest filled and the lowest empty state are means over any states that are degenerate with them. Those within 0.3 eV can differ, since a flatter band nearby can outweigh that state.", "The rest of the states lies in shells that aren't named, such as most elements' outer s, or in no orbital, as between the atoms.", "The remaining notes are on the crystal's structure and ground state.", "In a crystal of molecules, the gap in r²SCAN+rVV10 was typically 35 to 45% narrower than by G₀W₀ in our tests."], "caution": "Some of these results are doubtful; see the notes after them.", "structure": {"cell": {"a": 6.58, "b": 9.114, "c": 9.996, "alpha": 94.1, "beta": 97.48, "gamma": 93.25}, "sites": [["C", "2i", 0.0523, 0.0448, 0.2514], ["C", "2i", 0.0654, 0.3287, 0.9791], ["C", "2i", 0.109, 0.2808, 0.7356], ["C", "2i", 0.1274, 0.4159, 0.6796], ["C", "2i", 0.1733, 0.0014, 0.7388], ["C", "2i", 0.1971, 0.1543, 0.6853], ["C", "2i", 0.2387, 0.4315, 0.5724], ["C", "2i", 0.252, 0.8825, 0.6453], ["C", "2i", 0.2985, -0.0014, 0.8792], ["C", "2i", 0.2946, 0.3673, 0.0072], ["C", "2i", 0.3136, 0.1764, 0.58], ["C", "2i", 0.3343, 0.3107, 0.5239], ["C", "2i", 0.3839, 0.344, 0.1514], ["H", "2i", 0.0644, 0.1625, 0.2381], ["H", "2i", 0.0541, 0.5081, 0.7234], ["H", "2i", 0.1073, 0.9872, 0.1653], ["H", "2i", 0.1528, 0.0247, 0.3431], ["H", "2i", 0.2414, 0.0724, 0.9545], ["H", "2i", 0.1719, 0.877, 0.5418], ["H", "2i", 0.2506, 0.5361, 0.5278], ["H", "2i", 0.2251, 0.7759, 0.6855], ["H", "2i", 0.2863, 0.8871, 0.9123], ["H", "2i", 0.3011, 0.4028, 0.2238], ["H", "2i", 0.3099, 0.4843, 0.9889], ["H", "2i", 0.3762, 0.2272, 0.1694], ["H", "2i", 0.3764, 0.3084, 0.9343], ["H", "2i", 0.3898, 0.0849, 0.5388], ["H", "2i", 0.424, 0.3196, 0.4409], ["H", "2i", 0.4604, 0.0307, 0.8769], ["H", "2i", 0.4171, 0.8994, 0.6426], ["H", "2i", 0.4551, 0.6152, 0.8302], ["O", "2i", 0.049, 0.6564, 0.9348], ["N", "2i", 0.006, 0.7231, 0.1524], ["Cl", "2i", 0.2702, 0.7297, 0.1985]], "relaxed_in": "r²SCAN+rVV10", "starting_structure": "a measured one from the Crystallography Open Database"}, "values": {"filled_shells": {"C 2p": {"electrons_per_atom": 2.9, "centre_eV": -4.11, "lower_mark_eV": -8.5, "upper_mark_eV": -1.1}, "H 1s": {"electrons_per_atom": 0.7, "centre_eV": -4.87, "lower_mark_eV": -10.8, "upper_mark_eV": -2.2}, "O 2p": {"electrons_per_atom": 4.6, "centre_eV": -2.67, "lower_mark_eV": -6.2, "upper_mark_eV": -0.2}, "N 2p": {"electrons_per_atom": 3.3, "centre_eV": -4.83, "lower_mark_eV": -9.9, "upper_mark_eV": -0.1}, "Cl 3p": {"electrons_per_atom": 4.9, "centre_eV": -2.68, "lower_mark_eV": -6.7, "upper_mark_eV": -0.4}}, "shares_within_0.3_eV_of_the_valence_band_top_percent": {"C 2p": 38, "O 2p": 22, "N 2p": 20, "Cl 3p": 16, "H 1s": 2, "the rest": 2}, "shares_within_0.3_eV_of_the_conduction_band_bottom_percent": {"C 2p": 33, "Cl 3p": 32, "N 2p": 17, "H 1s": 1, "O 2p": 1, "the rest": 16}, "shares_of_the_highest_filled_state_percent": {"C 2p": 32, "O 2p": 24, "N 2p": 23, "Cl 3p": 17, "H 1s": 2, "the rest": 2}, "shares_of_the_lowest_empty_state_percent": {"C 2p": 34, "Cl 3p": 31, "N 2p": 17, "H 1s": 2, "O 2p": 1, "the rest": 15}}, "ground_state": {"method": "r²SCAN+rVV10", "program": "our DFT code", "energy_above_hull_meV_per_atom": 194, "magnetic_order": "none"}, "notes_on_the_results": {"notes": ["What a shell has below the lowest energy that is counted, as in the 2s bands of N, O and F, is left out, so its count can be short. That limit may run through a band here, so the marks and centres of H 1s may depend on it.", "The remaining notes are on the crystal's structure and ground state.", "Its volume ends 7% smaller than in the measured structure from which it began. The calculation leaves out thermal and zero-point expansion."]}, "run_times": {"this_property": ["Our DFT code, r²SCAN+rVV10 single point with density of states (68 atoms, 36 k-points, 324-point k-mesh for the density of states): 77 s on 16 vCPUs (AMD EPYC)."]}}